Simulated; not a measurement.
{"subject": "Diffusion of one F adatom on Ru(10-10)", "series": ["Adatoms on Ru(10-10), in which the adatom changes", "F adatoms on metals' hcp (10-10) faces, in which the substrate's metal changes"], "substrate": "The cell has Ru₆₄ and one adatom, in 10.76 × 8.49 Å at 90°, and is 23.3 Å high. It was cut from the hcp crystal (a = 2.691 Å in PBEsol, and r²SCAN+rVV10's c/a of 1.577), with close-packed rows along x, and its lowest 24 atoms are held. The clean slab was relaxed in each semilocal method, also from one random shake, which found nothing lower by over 0.02 eV. No other reconstruction was tried, whatever the real face does.", "method": {"PBEsol": "Plane-wave PAW in the DFT code, with a cutoff of 510 eV (the middle of a smooth one), 3 × 4 k-points shifted off Γ, Gaussian smearing of 0.15 eV extrapolated to zero, and a dipole correction. Sites and saddles were run without spin, unless a test of each found a lower magnetic state. Each site and saddle is converged to 0.03 eV/Å on DFT's own forces, and each saddle's DFT curvature along its path is negative or nearly zero, unless a doubt says otherwise. Forces had an SCF tolerance of 1e-6 eV an atom, which is looser than the default. Each energy had the default, and the program's search for lower electronic states. In a magnetic slab that search keeps the order of the slab's moments.", "r²SCAN+rVV10": "Converged in the same way at its own lattice constant (+0.2%), with a cutoff of 570 eV. Its points began at PBEsol's, and it had no search of its own for other sites or paths.", "RPBE": "Converged in the same way at its own lattice constant (+1.6%), with a cutoff of 510 eV. Its points began at PBEsol's, and it had no search of its own for other sites or paths.", "search": "The learned potential PET-MAD-S v1.6.0, corrected to this case's 17 PBEsol points, proposed the structures. From 10 unlike places it found 2 sites and traced 4 paths between sites. Exchange with the surface's atoms isn't covered. Every energy here is DFT's, but which sites a saddle joins, and the stability of each point in other directions, rest on that corrected potential.", "left_out": "The energies have no zero-point or thermal part, and no spin–orbit coupling. The cell is neutral, and the surface has no defects but those named."}, "known_errors": ["Against 87 measured barriers on flat faces, mostly of metals, r²SCAN+rVV10's median error is 26% (0.08 eV), more often too high than too low, which misses our mark of 20%. Between cases that share an adatom or a substrate and differ by over 0.1 eV, it has the right order in 169 of 186 pairs, with a mean error of 47% of the mean difference. The measurements have errors too, and those of different laboratories sometimes differ severalfold. On the 67 that all three have, the median errors are 25% in r²SCAN+rVV10, 26% in PBEsol and 19% in RPBE.", "Against 26 measured adsorption energies of metal atoms, nearly all on metals, r²SCAN+rVV10's median error is 26% (0.53 eV; always guessing the measured median gives 15%), and it binds too strongly in 21. That misses our mark of 10%.", "A harder search from other starts, begun on another potential, was made for 24 random cases of this sort. It changed none of 31 barriers by over 0.03 eV, and 2 more had a value in only one of the searches. Rearranged structures are only met by chance, and it met one over 0.1 eV below the usual search's lowest in 1 of those cases. In one its lowest site was 1.6 eV (20%) higher.", "In 15 random cases on flat metals, two more layers with a finer k-mesh and more vacuum changed barriers by a mean of 0.01 eV (2% of their mean size) and at most 0.03 eV, and adsorption energies by a mean of 0.04 eV (1% or less of their mean size) and at most 0.14 eV. In 1 case the larger cell gave no barrier. In one more the two cells' lowest sites were unlike structures, 2.8 eV apart.", "In 11 random cases on flat metals, a wider cell changed barriers by a mean of 0.01 eV (3% of their mean size) and at most 0.07 eV, and adsorption energies by a mean of 0.04 eV (1% of their mean size) and at most 0.11 eV. In one more the two cells' lowest sites were unlike structures, 1.1 eV apart."], "meanings": "An adsorption energy is from the clean slab and the free atom, and is negative where the atom binds. A barrier for hopping is the highest saddle on the lowest route that was found from the adatom's lowest site to a copy of it, less that site's energy. A structure counts as rearranged, and not as a site, if an atom of the slab has left its place, or if the adatom lies over 2 Å below where it would touch the slab from above (by covalent radii).", "doubts": ["Some of these results are doubtful; see the notes after them."], "energies_eV": {"barrier for hopping, in the easiest direction": {"PBEsol": 0.114, "r²SCAN+rVV10": 0.154, "RPBE": 0.044}, "barrier for hopping, in any other direction": {"PBEsol": 0.628, "r²SCAN+rVV10": 0.579, "RPBE": 0.602}, "adsorption energy": {"PBEsol": -4.696, "r²SCAN+rVV10": -4.417, "RPBE": -4.039}}, "agreement_between_methods": ["The barrier for hopping spans 0.110 eV among these 3 methods, or 106% of their mean size.", "The adsorption energy spans 0.657 eV among these 3 methods, or 15% of their mean size.", "They agree on the sign of each energy that more than one of them gives."], "rates_per_second": {"about": "At 25, 100, 250 and 400 °C, for crossing one copy of that saddle from the site that its barrier counts from, by transition-state theory with no tunnelling or recrossing. Every method takes PBEsol's prefactors, which treat the adatom alone, on a held slab, as a quantum harmonic oscillator. The prefactors haven't been checked against measurements, and an error of 0.1 eV in a barrier changes a rate 49-fold at 25 °C and 5.6-fold at 400 °C.", "hopping, in the easiest direction": {"prefactor": "5.5e12, 5.6e12, 5.6e12, 5.7e12 (from vibrations of 3.3, 5.3 and 12.2 THz at the site, and 2.5 and 15.1 THz across the saddle)", "note": "The barrier is under 3 kT from 25 °C in RPBE, and from 250 °C in PBEsol, and from 400 °C in r²SCAN+rVV10. The motion is then no longer by separate hops, and the rate is only a scale.", "PBEsol": "6.5e10, 1.6e11, 4.5e11, 8.0e11", "r²SCAN+rVV10": "1.4e10, 4.6e10, 1.9e11, 4.0e11", "RPBE": "9.9e11, 1.4e12, 2.1e12, 2.7e12", "fastest_over_slowest": "72, 31, 11, 6.7"}, "hopping, in any other direction": {"prefactor": "8.4e12, 8.2e12, 8.1e12, 8.0e12 (from vibrations of 3.3, 5.3 and 12.2 THz at the site, and 2.4 and 11.1 THz across the saddle)", "PBEsol": "2.0e2, 2.7e4, 7.2e6, 1.6e8", "r²SCAN+rVV10": "1.4e3, 1.2e5, 2.1e7, 3.7e8", "RPBE": "5.6e2, 6.1e4, 1.3e7, 2.5e8", "fastest_over_slowest": "6.7, 4.6, 3, 2.3"}}, "routes_in_PBEsol": {"barrier for hopping, in the easiest direction": "The route runs along the close-packed rows. On the corrected potential the route has 1 move, of 2.7 Å, and advances by (-2.7, 0.0) Å.", "barrier for hopping, in any other direction": "The route runs across the close-packed rows. On the corrected potential the route has 1 move, of 4.2 Å, and advances by (0.0, 4.2) Å."}, "sites_and_saddles_in_PBEsol": {"lowest site": {"place": "a short bridge, on a row", "nearest_neighbours_A": "2 Ru at 2.10", "height_over_the_clean_slab's_outermost_atom_A": 1.7, "most_displaced_atom_of_the_slab": "Ru, by 0.07 Å", "adatom's_Bader_charge_e": -0.62, "adatom's_Hirshfeld_moment_muB": 0.0, "change_in_the_work_function_eV": 0.29, "atoms_around_the_adatom_A": "F 0.00 0.00 0.00; Ru -1.31 0.00 -1.65; Ru 1.31 0.00 -1.65; Ru 0.00 -2.14 -2.38; Ru 0.00 2.14 -2.38; Ru 0.00 0.00 -3.90; Ru -2.69 -2.10 -2.36; Ru -2.69 2.10 -2.36; Ru 2.69 -2.10 -2.36; Ru 2.69 2.10 -2.36"}, "saddle of the hop in the easiest direction": {"energy_over_the_lowest_site_eV": 0.114, "place": "0.7 Å from a short bridge, on a row", "nearest_neighbours_A": "1 Ru at 1.92", "height_over_the_clean_slab's_outermost_atom_A": 1.91, "most_displaced_atom_of_the_slab": "Ru, by 0.11 Å", "adatom's_Bader_charge_e": -0.59, "adatom's_Hirshfeld_moment_muB": 0.0, "change_in_the_work_function_eV": 0.38, "adatom's_rough_share_of_the_motion_along_the_path": 0.98, "atoms_around_the_adatom_A": "F 0.00 0.00 0.00; Ru 0.65 0.00 -1.80; Ru -2.01 0.00 -1.89; Ru -0.67 -2.13 -2.57; Ru -0.67 2.13 -2.58; Ru 2.01 -2.09 -2.57; Ru 2.01 2.09 -2.57; Ru 3.40 0.00 -1.89; Ru -0.65 0.00 -4.09"}, "saddle of the hop in another direction": {"energy_over_the_lowest_site_eV": 0.628, "place": "0.5 Å from a long bridge, in the trough", "nearest_neighbours_A": "1 Ru at 2.08, 2 Ru at 2.50", "height_over_the_clean_slab's_outermost_atom_A": 1.26, "most_displaced_atom_of_the_slab": "Ru, by 0.07 Å", "adatom's_Bader_charge_e": -0.64, "adatom's_Hirshfeld_moment_muB": 0.0, "change_in_the_work_function_eV": 0.1, "adatom's_rough_share_of_the_motion_along_the_path": 0.93, "atoms_around_the_adatom_A": "F 0.00 0.00 0.00; Ru -0.79 0.00 -1.93; Ru 0.57 2.11 -1.22; Ru 0.57 -2.11 -1.22; Ru 1.95 0.00 -1.96; Ru -2.17 2.15 -1.26; Ru -2.17 -2.15 -1.26; Ru -3.47 0.00 -1.92; Ru 3.26 2.14 -1.26; Ru 3.26 -2.14 -1.26; Ru -0.80 2.12 -3.45; Ru -0.80 -2.12 -3.45"}}, "clean_surface": {"work_function_eV": {"PBEsol": 4.86, "r²SCAN+rVV10": 4.87, "RPBE": 4.57}, "top_layer's_d_band_centre_from_the_Fermi_level_eV": {"PBEsol": {"Ru": -1.56}}, "largest_Hirshfeld_moment_of_an_atom_muB": {"PBEsol": 0.0, "r²SCAN+rVV10": 0.99, "RPBE": 0.15}}, "free_atom": {"moment_muB": {"PBEsol": 1.0, "r²SCAN+rVV10": 1.0, "RPBE": 1.0}}, "notes_on_the_results": {"doubts": ["For the saddle of the hop in the easiest direction and clean slab, the program warned in RPBE that it couldn't confirm the electronic state as the lowest.", "The clean slab is magnetic in r²SCAN+rVV10 (up to 0.99 μB on an atom) and RPBE (up to 0.15 μB on an atom), but not in PBEsol. That magnetism may be an error of the functional, which its values then carry."]}, "run_times": ["r²SCAN+rVV10 relaxation of a bulk metal in the DFT code (2 atoms): 12 s on 8 vCPUs (AMD EPYC).", "r²SCAN+rVV10 relaxation of a clean slab (64 atoms): 2,455 s on 16 vCPUs (AMD EPYC).", "PBEsol relaxation of a bulk metal in the DFT code (2 atoms): 8 s on 8 vCPUs (AMD EPYC).", "PBEsol relaxation of a clean slab, 2 runs (64 atoms): 76 to 280 s each on 16 vCPUs (AMD EPYC).", "search for sites and paths on the learned potential PET-MAD-S v1.6.0 (65 atoms): 213 s on 8 vCPUs (AMD EPYC).", "PBEsol single points that steer the search in the DFT code, 2 runs (65 atoms): 129 to 221 s each on 16 vCPUs (AMD EPYC).", "search for sites and paths on the learned potential PET-MAD-S v1.6.0, corrected to the DFT points so far, 2 runs (65 atoms): 335 to 485 s each on 8 vCPUs (AMD EPYC).", "PBEsol points that settle a minimum, and its search for lower states, in the DFT code (65 atoms): 391 s on 16 vCPUs (AMD EPYC).", "PBEsol points that settle a saddle, and its search for lower states, in the DFT code, 2 runs (65 atoms): 420 to 428 s each on 16 vCPUs (AMD EPYC).", "PBEsol single point of a clean slab, with the search for lower states, in the DFT code (64 atoms): 369 s on 16 vCPUs (AMD EPYC).", "PBEsol states of a free atom in the DFT code (1 atoms): 11 s on 8 vCPUs (AMD EPYC).", "PBEsol single points for the adatom's vibrations in the DFT code, 3 runs (65 atoms): 266 to 351 s each on 16 vCPUs (AMD EPYC 9755, Intel Xeon, Intel Xeon 6975P-C).", "r²SCAN+rVV10 single point of a clean slab, with the search for lower states, in the DFT code (64 atoms): 1,655 s on 16 vCPUs (AMD EPYC 9755).", "r²SCAN+rVV10 states of a free atom in the DFT code (1 atoms): 36 s on 8 vCPUs (AMD EPYC).", "r²SCAN+rVV10 points that settle a minimum, and its search for lower states, in the DFT code (65 atoms): 628 s on 16 vCPUs (AMD EPYC).", "r²SCAN+rVV10 points that settle a saddle, and its search for lower states, in the DFT code, 2 runs (65 atoms): 1,229 to 1,386 s each on 16 vCPUs (AMD EPYC).", "RPBE relaxation of a bulk metal in the DFT code (2 atoms): 8 s on 8 vCPUs (AMD EPYC).", "RPBE relaxation of a clean slab, 2 runs (64 atoms): 275 to 700 s each on 16 vCPUs (AMD EPYC).", "RPBE single point of a clean slab, with the search for lower states, in the DFT code (64 atoms): 2,084 s on 16 vCPUs (Intel Xeon).", "RPBE states of a free atom in the DFT code (1 atoms): 22 s on 8 vCPUs (AMD EPYC 9755).", "RPBE points that settle a minimum, and its search for lower states, in the DFT code (65 atoms): 1,138 s on 16 vCPUs (AMD EPYC).", "RPBE points that settle a saddle, and its search for lower states, in the DFT code, 2 runs (65 atoms): 1,146 to 3,764 s each on 16 vCPUs (AMD EPYC, Intel Xeon)."]}